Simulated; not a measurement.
{"formula": "BaLaO2I", "space_group": "P2_1/m", "property": "effective masses", "method": {"name": "r²SCAN+rVV10 without spin–orbit coupling or phonons, as the bare bands' conductivity masses, averaged over each edge's carriers at 300 K", "program": "The DFT code and BoltzTraP2 26.3.1", "known_error": "We have no test on bands as narrow as its holes', whose masses depend strongly on the functional, and whose real carriers often hop as small polarons, while in our tests the electrons' masses of 12 semiconductors were 8% off HSE06's."}, "notes": ["A carrier's mass is the harmonic mean over directions.", "The distance to the next band is the least at one k-point, among the states within 0.1 eV of the edge.", "Coordinates of k are in the reciprocal axes of the conventional cell.", "The remaining notes are on the crystal's structure and ground state.", "The gap in r²SCAN+rVV10 is typically 20 to 30% too narrow, by our tests."], "values": {"electron_mass_mₑ": 0.46, "electron_masses_by_direction_mₑ": {"at 2° from c": 0.37, "along b": 0.44, "at 2° from the normal to the bc plane": 0.65}, "electron_density_of_states_mass_mₑ": 0.46, "effective_density_of_conduction_states_at_300_K_per_cm3": 7.7e+18, "conduction_bottom_at": "Γ", "distance_to_the_next_conduction_band_eV": 0.49, "hole_mass_mₑ": 3.0, "hole_masses_by_direction_mₑ": {"along b": 1.4, "at 7° from the normal to the ab plane": 4.4, "at 7° from a": 26}, "hole_density_of_states_mass_mₑ": 6.8, "effective_density_of_valence_states_at_300_K_per_cm3": 4.5e+20, "valence_top_at": "near k = (0.01, 0.33, 0.47)", "distance_to_the_next_valence_band_eV": 0.05}, "structure": {"cell": {"a": 7.596, "b": 4.4, "c": 8.581, "beta": 106.55}, "sites": [["Ba", "2e", 0.1713, 0.25, 0.4231], ["La", "2e", 0.1427, 0.25, 0.9078], ["O", "2e", 0.9801, 0.25, 0.1028], ["O", "2e", 0.9992, 0.25, 0.644], ["I", "2e", 0.5486, 0.25, 0.2387]], "relaxed_in": "r²SCAN+rVV10", "starting_structure": "a calculated one from the Alexandria database"}, "ground_state": {"method": "r²SCAN+rVV10", "program": "dft", "energy_above_hull_meV_per_atom": 39, "magnetic_order": "none"}, "run_times": {"this_property": ["r²SCAN+rVV10 single point with band energies, 6 runs (10 atoms, 36 k-points): from 7 s (bands at 63 k-points) to 24 s (bands at 320 k-points) on 16 vCPUs, summing to 76 s.", "r²SCAN+rVV10 single point with band energies (10 atoms, 36 k-points, bands at 1 k-point): 13 s on 4 vCPUs (Intel Xeon).", "BoltzTraP2, band interpolation and Boltzmann transport (10 atoms, 6 bands, 650 irreducible k-points): 26 s on 4 vCPUs (AMD EPYC).", "Together these used 23 vCPU-minutes."]}}